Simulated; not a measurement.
{"formula": "La2CoAuN", "space_group": "P4/mmm", "property": "magnetic ground state among collinear orders", "method": {"name": "r²SCAN", "program": "dft", "known_error": "On metals of V to Ni other than oxides and halides in our tests, it told rightly whether a magnet has a net moment or is an antiferromagnet in 82 of 96, made strong magnets' net moments 14% too large on average, and gave moments to 13 of 22 that have no magnetic order. Its competing phases and elements may have used any of our builds. Put on one zero, their energies agreed within 0.13 meV per atom in nine of ten, but about one magnetic run in fifty ended in another state."}, "notes": ["The moments are spins alone, and a site's is that within a sphere whose radius is about 0.4 of its atom's shortest bond.", "The values with spin–orbit coupling rest on a further run, with no atom moved and the spins started along c. All the others leave it out.", "Plain r²SCAN's moments in the antiferromagnetic metals that we tested were about right where the measured ones are large, but 1 to 2 μB too high where those are about 2 μB or less. Plain r²SCAN also gives moments, small or large, to many metals that have no magnetic order.", "r²SCAN puts the magnetic metals Cr, Fe and Co too low in energy beside many of their compounds, so this crystal's energy above the hull may be too high."], "caution": "Some of these results are doubtful; see the notes after them.", "structure": {"cell": {"a": 5.272, "c": 3.682}, "sites": [["La", "2e", 0, 0.5, 0.5], ["Co", "1a", 0, 0, 0], ["Au", "1c", 0.5, 0.5, 0], ["N", "1b", 0, 0, 0.5]], "relaxed_in": "r²SCAN", "starting_structure": "a calculated one from the Alexandria database"}, "values": {"magnetic_order": "antiferromagnetic", "kind_of_order_is_decided_in_this_method": true, "net_moment_μB_per_formula_unit": 0.0, "site_moments_μB": {"La": [0.05, -0.05, 0.0], "Co": [1.5, -1.5], "N": [0.14, -0.14]}, "with_spin_orbit": {"sizes_of_spin_moments_μB": {"Co": 1.5}}, "without_it_on_the_same_k_points": {"sizes_of_spin_moments_μB": {"Co": 1.5}}, "list_of_orders": [{"order": "the ground state's order (spins opposed in none of the Co–Co pairs at 3.68 Å and half at 5.27 Å)", "energy_meV_per_magnetic_atom": -44}, {"order": "parallel spins", "energy_meV_per_magnetic_atom": 0}, {"order": "spins opposed in none of the Co–Co pairs at 3.68 Å and all at 5.27 Å", "energy_meV_per_magnetic_atom": 8.8}, {"order": "spins opposed in half of the Co–Co pairs at 3.68 Å and all at 5.27 Å", "energy_meV_per_magnetic_atom": 34}, {"order": "spins opposed in all of the Co–Co pairs at 3.68 Å and all at 5.27 Å", "energy_meV_per_magnetic_atom": 89}]}, "ground_state": {"method": "r²SCAN", "program": "dft", "energy_above_hull_meV_per_atom": 109}, "notes_on_the_results": {"notes": ["By their coarse meshes of k-points, the list's energies can be several meV off.", "Spins are parallel out to 3.68 Å, and opposed in half of the Co–Co pairs at 5.27 Å and in half at 6.43 Å. The spins form alternating (100) layers, 5.3 Å apart. The pairs that N bridges at over 140° are Co–N–Co at 3.68 Å (180°), all parallel.", "This is the lowest state found from nine collinear starts. The list's distances and energies, per Co, are from rougher runs with fewer k-points, on the structure relaxed from parallel spins. With the full k-points, and relaxed only where that promised a gain, this state lies 49 meV per Co below parallel spins. Relaxing this order promised next to no gain, so its structure is the one to which the parallel start relaxed. The list leaves out further states, from +37 up."]}}